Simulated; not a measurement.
{"formula": "HgInS", "space_group": "C2/m", "property": "spin–orbit splittings at the band edges", "method": {"name": "r²SCAN with spin–orbit coupling", "program": "dft", "known_error": "In our tests on 11 semiconductors with no atom heavier than tellurium, r²SCAN's split-off energies were typically 5% under the measured ones (in Carrier and Wei, arXiv:cond-mat/0403409), while its gaps are usually too narrow, and its spin splittings have had only one test against measurement (Sakano et al., arXiv:1205.3005)."}, "notes": ["The bands, and so the gap, were made self-consistent with spin–orbit coupling, with no atom moved.", "The crystal has an inversion, which with time reversal keeps every level twofold, so no band's spins are split.", "Coordinates of k are in the reciprocal axes of the conventional cell.", "The remaining notes are on the crystal's structure and ground state.", "Without spin–orbit coupling, a narrow gap in r²SCAN+rVV10 of a compound of Sb, Te, Hg or Tl can be too wide as well as too narrow."], "values": {"r²SCAN_gap_without_the_coupling_eV": 1.07, "r²SCAN_gap_with_the_coupling_eV": 1.02, "valence_top_at": "near k = (0, 0.3, 0.5)", "conduction_bottom_at": "near k = (1, 0.43, −0.5)", "valence_spin_splitting_meV": 0, "valence_spin_splitting_coefficient_α_eV_Å": 0, "conduction_spin_splitting_meV": 0, "conduction_spin_splitting_coefficient_α_eV_Å": 0}, "structure": {"cell": {"a": 11.023, "b": 3.853, "c": 8.397, "beta": 111.39}, "sites": [["Hg", "4i", 0.1252, 0, 0.4401], ["In", "4i", 0.1028, 0, 0.9429], ["S", "4i", 0.3283, 0, 0.1978]], "relaxed_in": "r²SCAN+rVV10", "starting_structure": "a calculated one from the Alexandria database"}, "ground_state": {"method": "r²SCAN+rVV10", "program": "dft", "energy_above_hull_meV_per_atom": 82, "magnetic_order": "none"}, "notes_on_the_results": {"notes": ["Without the coupling, neither edge is a threefold level that lies clear of the other bands, so no split-off energy is given."]}, "run_times": {"this_property": ["r²SCAN single point, 2 runs (6 atoms): 10 s (60 k-points) and 18 s (240 k-points) on 4 vCPUs (Intel Xeon).", "r²SCAN single point with band energies, 5 runs (6 atoms, 60 k-points): from 7 s (bands at 15 k-points) to 18 s (bands at 60 k-points) on 4 vCPUs (Intel Xeon), summing to 60 s.", "r²SCAN+SOC single point with band energies (6 atoms, 60 k-points, with a search for the band edges over many further k-points): 15 s on 16 vCPUs (Intel Xeon).", "Together these used 9.9 vCPU-minutes."]}}